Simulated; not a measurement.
{"formula": "KCuF6", "space_group": "R-3m", "property": "band gap", "method": {"name": "HSE06, without phonons or spin–orbit coupling, but for the values that name the coupling", "program": "dft", "known_error": "In our one test on a compound with trivalent Cu, Ag or Au, the mixed-valent AgO, HSE06's gap was a few tenths of an eV narrower than the measured one, though it often overstates other metals' gaps between d levels."}, "notes": ["If this gap lies between the filled and the empty d levels of Cu, HSE06 may overstate it, since in pyrite it sets such levels over 1 eV farther apart than GW does (Zhang and Jiang, 2021, Front. Chem. 9, 747972).", "Coordinates of k are in the reciprocal axes of the conventional cell."], "structure": {"cell": {"a": 5.263, "c": 14.118}, "sites": [["K", "3a", 0, 0, 0], ["Cu", "3b", 0, 0, 0.5], ["F", "18h", 0.1571, 0.8429, 0.4277]], "relaxed_in": "r²SCAN", "starting_structure": "a guess, made by putting other elements into a known structure and scaling its cell"}, "values": {"band_gap_eV": 2.56, "gap_type": "indirect", "valence_top_at": "zone-boundary point k = (0, 0, 1.5)", "conduction_bottom_at": "zone-boundary point k = (0, 0.5, 1)", "least_direct_gap_eV": 2.59, "least_direct_gap_at": "zone-boundary point k = (0, 0.5, 1)", "band_gap_with_spin_orbit_eV": 2.55}, "ground_state": {"method": "r²SCAN", "program": "dft", "energy_above_hull_meV_per_atom": 45, "band_gap_eV": 1.06, "magnetic_order": "none"}, "notes_on_the_results": {"notes": ["The gap with spin–orbit coupling is HSE06's, less the 0.01 eV that the coupling takes from the gap in r²SCAN on this structure.", "In hindsight, the test on AgO probably shows no error of HSE06's.", "The remaining notes are on the crystal's structure and ground state.", "The crystal's relaxation began in space group R-3 with 8 atoms in the primitive cell, and ended within 0.03 Å of the higher symmetry of space group R-3m."]}, "run_times": {"this_property": ["HSE06 single point with band energies (8 atoms, 5×5×5 k-mesh, bands at 2 k-points): 15 s on 16 vCPUs (AMD EPYC).", "r²SCAN+SOC single point with band energies (8 atoms, 108 k-points, with a search for the band edges): 24 s on 16 vCPUs (Intel Xeon).", "Together these used 10 vCPU-minutes.", "Of these, the runs added for a study of the band edges with spin–orbit coupling used 6.4 vCPU-minutes."]}}